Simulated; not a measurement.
{"series": "Guests making the same hops into vacancies of amorphous VN: hop 1, between sites of V", "what_changes": "the guest", "about": "These values are gathered from the members' own records, and the series may have further members that aren't given here. A pair of members is compared in the methods that have both. The methods disagree on it if two put it in opposite orders, each by more than any stated margin, and it's otherwise too close to tell if one is within that margin. Signs are counted likewise. A percentage is null where the mean size is within the margin. Agreement between methods doesn't show that they're right.", "quantities": [{"quantity": "the energy of putting the guest on that site, against both elements, in eV", "methods_and_checks": ["Plane-wave PAW DFT, on paths that a learned potential proposed, in cells of 100 to 120 atoms that learned potentials quenched. The other methods are single points on them, and PBEsol's and RPBE's are scaled to their own volumes. This sort of host hasn't been checked. In metallic glasses, changes between guests in the main method's mean activation over the host's own atom missed those in measured activation energies of diffusion by 105% of their size. Sites differ, and one guest's barriers in one host scatter by a median 60% of their mean."], "members": [{"member": "Li"}, {"member": "Be"}, {"member": "B"}, {"member": "Na"}, {"member": "Mg"}, {"member": "Al"}, {"member": "Si"}, {"member": "P"}, {"member": "K"}, {"member": "Ti"}, {"member": "Cr"}, {"member": "Mn"}, {"member": "Fe"}, {"member": "Co"}, {"member": "Ni"}, {"member": "Cu"}, {"member": "Zn"}, {"member": "Ga"}, {"member": "Ge"}, {"member": "Y"}, {"member": "Zr"}, {"member": "Nb"}, {"member": "Mo"}, {"member": "Ru"}, {"member": "Rh"}, {"member": "Pd"}, {"member": "Ag"}, {"member": "In"}, {"member": "Sn"}, {"member": "Sb"}, {"member": "La"}, {"member": "Hf"}, {"member": "Ta"}, {"member": "W"}, {"member": "Re"}, {"member": "Ir"}, {"member": "Pt"}, {"member": "Au"}, {"member": "Bi"}]}, {"quantity": "the guest's binding to the vacancy, positive where they attract, in eV", "methods_and_checks": ["Plane-wave PAW DFT, on paths that a learned potential proposed, in cells of 100 to 120 atoms that learned potentials quenched. The other methods are single points on them, and PBEsol's and RPBE's are scaled to their own volumes. This sort of host hasn't been checked. In metallic glasses, changes between guests in the main method's mean activation over the host's own atom missed those in measured activation energies of diffusion by 105% of their size. Sites differ, and one guest's barriers in one host scatter by a median 60% of their mean."], "members": [{"member": "Li"}, {"member": "Be"}, {"member": "B"}, {"member": "Na"}, {"member": "Mg"}, {"member": "Al"}, {"member": "Si"}, {"member": "P"}, {"member": "K"}, {"member": "Ti"}, {"member": "Cr"}, {"member": "Mn"}, {"member": "Fe"}, {"member": "Co"}, {"member": "Ni"}, {"member": "Cu"}, {"member": "Zn"}, {"member": "Ga"}, {"member": "Ge"}, {"member": "Y"}, {"member": "Zr"}, {"member": "Nb"}, {"member": "Mo"}, {"member": "Ru"}, {"member": "Rh"}, {"member": "Pd"}, {"member": "Ag"}, {"member": "In"}, {"member": "Sn"}, {"member": "Sb"}, {"member": "La"}, {"member": "Hf"}, {"member": "Ta"}, {"member": "W"}, {"member": "Re"}, {"member": "Ir"}, {"member": "Pt"}, {"member": "Au"}, {"member": "Bi"}]}, {"quantity": "the hop's barrier, in eV", "methods_and_checks": ["Plane-wave PAW DFT, on paths that a learned potential proposed, in cells of 100 to 120 atoms that learned potentials quenched. The other methods are single points on them, and PBEsol's and RPBE's are scaled to their own volumes. This sort of host hasn't been checked. In metallic glasses, changes between guests in the main method's mean activation over the host's own atom missed those in measured activation energies of diffusion by 105% of their size. Sites differ, and one guest's barriers in one host scatter by a median 60% of their mean."], "members": [{"member": "Li"}, {"member": "Be"}, {"member": "B"}, {"member": "Na"}, {"member": "Mg"}, {"member": "Al"}, {"member": "Si"}, {"member": "P"}, {"member": "K"}, {"member": "Ti"}, {"member": "V"}, {"member": "Cr"}, {"member": "Mn"}, {"member": "Fe"}, {"member": "Co"}, {"member": "Ni"}, {"member": "Cu"}, {"member": "Zn"}, {"member": "Ga"}, {"member": "Ge"}, {"member": "Y"}, {"member": "Zr"}, {"member": "Nb"}, {"member": "Mo"}, {"member": "Ru"}, {"member": "Rh"}, {"member": "Pd"}, {"member": "Ag"}, {"member": "In"}, {"member": "Sn"}, {"member": "Sb"}, {"member": "La"}, {"member": "Hf"}, {"member": "Ta"}, {"member": "W"}, {"member": "Re"}, {"member": "Ir"}, {"member": "Pt"}, {"member": "Au"}, {"member": "Bi"}]}, {"quantity": "the energy of forming the vacancy beside the guest and making the hop, over that for the host's own atom, in eV", "methods_and_checks": ["Plane-wave PAW DFT, on paths that a learned potential proposed, in cells of 100 to 120 atoms that learned potentials quenched. The other methods are single points on them, and PBEsol's and RPBE's are scaled to their own volumes. This sort of host hasn't been checked. In metallic glasses, changes between guests in the main method's mean activation over the host's own atom missed those in measured activation energies of diffusion by 105% of their size. Sites differ, and one guest's barriers in one host scatter by a median 60% of their mean."], "members": [{"member": "Li"}, {"member": "Be"}, {"member": "B"}, {"member": "Na"}, {"member": "Mg"}, {"member": "Al"}, {"member": "Si"}, {"member": "P"}, {"member": "K"}, {"member": "Ti"}, {"member": "Cr"}, {"member": "Mn"}, {"member": "Fe"}, {"member": "Co"}, {"member": "Ni"}, {"member": "Cu"}, {"member": "Zn"}, {"member": "Ga"}, {"member": "Ge"}, {"member": "Y"}, {"member": "Zr"}, {"member": "Nb"}, {"member": "Mo"}, {"member": "Ru"}, {"member": "Rh"}, {"member": "Pd"}, {"member": "Ag"}, {"member": "In"}, {"member": "Sn"}, {"member": "Sb"}, {"member": "La"}, {"member": "Hf"}, {"member": "Ta"}, {"member": "W"}, {"member": "Re"}, {"member": "Ir"}, {"member": "Pt"}, {"member": "Au"}, {"member": "Bi"}]}]}